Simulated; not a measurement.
{"formula": "Zr3Ru2", "space_group": "P4/mmm", "property": "plasma frequency and Fermi velocity", "method": {"name": "r²SCAN", "program": "The DFT code and BoltzTraP2 26.3.1", "known_error": "In our tests on 28 metals, its plasma frequencies missed the measured ones by 13% in the median and were mostly too high, most of all in the magnets Fe and FeSn, at 1.7 and 2.6 times the measured."}, "notes": ["BoltzTraP2 interpolated the bands from 720 irreducible k-points. The sums over the Fermi surface are at 300 K, without spin–orbit coupling. The plasma frequency is Drude's, unscreened. All electrons are taken to have one mean free path λ, which isn't calculated. Correlations that make electrons heavier are left out."], "structure": {"cell": {"a": 3.266, "c": 17.265}, "sites": [["Zr", "1a", 0, 0, 0], ["Zr", "1d", 0.5, 0.5, 0.5], ["Zr", "2g", 0, 0, 0.189], ["Zr", "2g", 0, 0, 0.3771], ["Ru", "2h", 0.5, 0.5, 0.0943], ["Ru", "2h", 0.5, 0.5, 0.2827]], "relaxed_in": "r²SCAN", "starting_structure": "a calculated one from the Alexandria database"}, "values": {"plasma_frequency_eV": 3.67, "rms_fermi_velocity_1e5_m_per_s": 4.96, "resistivity_times_mean_free_path_1e-16_ohm_m2": 19.7, "lowest_plasma_frequency_eV": 2.86, "highest_plasma_frequency_eV": 4.01, "resistivity_times_mean_free_path_along_best_axis_1e-16_ohm_m2": 16.4, "resistivity_times_mean_free_path_along_worst_axis_1e-16_ohm_m2": 32.9}, "ground_state": {"method": "r²SCAN", "program": "dft", "energy_above_hull_meV_per_atom": 12, "magnetic_order": "none"}, "notes_on_the_results": {"notes": ["The plasma frequency is 4.01 eV in the ab plane and 2.86 along c, with a root mean square of 3.67. On their own k-mesh, these sums have 0.39 states per eV and atom at the Fermi level.", "The resistivity times λ is 16.4 × 10⁻¹⁶ Ω m² in the ab plane and 32.9 along c, with a harmonic mean of 19.7."]}, "run_times": {"this_property": ["r²SCAN single point with band energies (10 atoms, 288 k-points, bands at 56 k-points): 9 s on 4 vCPUs (AMD EPYC).", "r²SCAN single point with band energies, 6 runs (10 atoms, 288 k-points): from 5 s (bands at 128 k-points) to 24 s (bands at 320 k-points) on 16 vCPUs (AMD EPYC), summing to 98 s.", "BoltzTraP2, band interpolation and Boltzmann transport, 4 runs (10 atoms): from 6 s (9 bands, 56 irreducible k-points) to 12 s (9 bands, 720 irreducible k-points) on 4 vCPUs (AMD EPYC), summing to 31 s.", "Together these used 29 vCPU-minutes."]}}